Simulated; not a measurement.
{"title": "The binding of Ta–Ta pairs in Cu", "host": {"structure": "face-centred cubic", "space_group": "Fm-3m (225)", "sites_in_the_supercell": 108, "its_shortest_side_Å": 10.7}, "method": "Plane-wave PAW DFT in VASP 6.6.1, at 0 K and with no zero-point energy, in one periodic supercell of the ideal crystal. The learned potential PET-MAD proposed starts, and r²SCAN relaxed them. PBEsol and RPBE are single points on those structures, scaled to each one's own volume, and might themselves prefer others. All three share r²SCAN's corrections for a denser k-mesh and for elastic images. Relaxations were at a fixed lattice, at 420 eV on a 2×2×2 shifted mesh. The pairs' began shaken, and any symmetry that they nearly ended with was then made exact. The guests' values are from final single points at 500 eV, on a 4×4×4 shifted mesh, with Gaussian smearing of 0.2 eV extrapolated to none. The denser mesh is 6×6×6 shifted, with r²SCAN's density held, so VASP warns of its stress and forces, which aren't used. The potential relaxed 16 placings of the pair, and r²SCAN 3 of those: the nearest few, and the potential's lowest. So a lower form, or a bound one further apart, can have been missed. Alone, Ta was relaxed with spin. No lone moment over 0.15 μB lasted, so the pairs were first relaxed without spin, and their final points started with moments of one sign. A run with spin began with a few cycles of PBEsol+U, which aren't meant to converge, so that its moments started full. No value has a U.", "definitions": "A binding energy is the total energy of the two lone guests' cells, less that of the pair's cell and the perfect one, so it's positive where they attract. It's corrected for each cell's elastic energy with its periodic images, by point dipoles in an anisotropic continuum, from r²SCAN's stresses and stiffness in all three methods. Each guest is on the site that r²SCAN found lowest for it alone, of those listed as tried, and may shift in a pair. Only the lowest place of each sort is given, and another, such as a second kind of void, can lie within 0.03 eV. The host lacks only the atoms that the guests replace. No further vacancy, antisite or third guest takes part, and nothing precipitates, though any of those may lie far lower. Spins are collinear, with no spin–orbit coupling. A relaxation volume is that by which the free crystal would swell, and a moment is that in the atom's own sphere. A guest's neighbours are the host's atoms up to 0.35 Å beyond its nearest. A lone guest's offset of under 0.1 Å from its site may only be left from a shaken start.", "lab_check": "Pairs of two substitutional guests narrowly missed one of our marks against measurements. For five first-neighbour pairs of In in Cu and Ag, measured by perturbed angular correlation (tabulated by Baumvol et al., Phys. Rev. B 22, 5115), r²SCAN's mean error is 0.032 eV, or 29% of their mean binding, where the mark was 30%. But its mean error in their differences is 78% of the mean difference, where the mark was 70%. The sign is right in those five, and in five of six others of In in Ag (measured by Sternik and Królas). The sixth, In–Mn, attracts in the lab, while r²SCAN finds next to no binding. No other host, and no non-metal guest, was checked.", "known_errors": "The cell's size is probably the largest error. Going from 108 to 256 atoms moved r²SCAN's binding energy of the closest pair by 0.004 eV (2%) for Al–Al in Cu and 0.005 (10%) for Cu–Cu in Al, but by 0.08 (48%) for Ti–O in Al, whose greatest fell by 0.06 (60%). So one of under about 0.1 eV may be the cell's, even where the methods agree. Relaxing at the coarser settings can leave 0.02 eV, which is 20% of a weak binding of 0.1 eV. In five cases, denser meshes moved r²SCAN's by up to 0.024 eV (at most 14% of a case's largest), and the other two methods', with the shared correction, by up to 0.04 (at most 42%). In two, a higher cutoff with harder datasets moved them by up to 0.008 eV (5%). Those tests moved a lone guest's relaxation volume by up to 1.3 Å³ (20%). A harder search with the same potential, from another seed, found no lower pair in 6 of 6 cases. All these tests were in Al or Cu, but for one of the self-consistent mesh in Mo. Halving the smearing moves a binding energy by 0.005 eV on average (5% of a weak one), and by up to 0.025. No second code has repeated these values.", "host's_volume_per_atom_Å³": {"r²SCAN": 11.39, "PBEsol": 11.31, "RPBE": 12.41}, "lone_guests_in_r²SCAN": {"Ta": {"site": "in place of Cu", "neighbours_Å": "12 Cu at 2.59", "off_its_site_Å": 0.0, "Bader_charge": 1.16, "moment_μB": 0.0, "relaxation_volume_Å³": 7.9, "principal_elastic_dipoles_eV": [8.1, 8.1, 8.1]}}, "pairs": [{"distance_Å": 2.68, "binding_energy_eV": {"r²SCAN": 0.222, "PBEsol": 0.173, "RPBE": 0.301}, "of_which_the_corrections_eV": {"for_images": 0.033, "to_the_densest_mesh": 0.003}, "r²SCAN": {"their_sites'_distance_Å": 2.53, "shared_neighbours": 4, "change_in_relaxation_volume_Å³": 0.8, "host's_largest_move_Å": 0.11, "first Ta": {"neighbours_Å": "1 Cu at 2.56, 6 Cu at 2.59, 4 Cu at 2.65", "off_its_site_Å": 0.07, "Bader_charge": 1.0, "moment_μB": 0.0}, "second Ta": {"neighbours_Å": "1 Cu at 2.56, 6 Cu at 2.59, 4 Cu at 2.65", "off_its_site_Å": 0.07, "Bader_charge": 1.0, "moment_μB": 0.0}}}, {"distance_Å": 3.57, "binding_energy_eV": {"r²SCAN": 0.129, "PBEsol": 0.092, "RPBE": 0.138}, "of_which_the_corrections_eV": {"for_images": 0.024, "to_the_densest_mesh": -0.008}, "r²SCAN": {"their_sites'_distance_Å": 3.57, "shared_neighbours": 4, "change_in_relaxation_volume_Å³": 0.2, "host's_largest_move_Å": 0.1, "first Ta": {"neighbours_Å": "4 Cu at 2.59, 8 Cu at 2.60", "off_its_site_Å": 0.0, "Bader_charge": 1.19, "moment_μB": 0.0}, "second Ta": {"neighbours_Å": "4 Cu at 2.59, 8 Cu at 2.60", "off_its_site_Å": 0.0, "Bader_charge": 1.19, "moment_μB": 0.0}}}, {"distance_Å": 4.42, "binding_energy_eV": {"r²SCAN": 0.189, "PBEsol": 0.176, "RPBE": 0.195}, "of_which_the_corrections_eV": {"for_images": 0.027, "to_the_densest_mesh": 0.0}, "r²SCAN": {"their_sites'_distance_Å": 4.37, "shared_neighbours": 2, "change_in_relaxation_volume_Å³": 0.0, "host's_largest_move_Å": 0.07, "first Ta": {"neighbours_Å": "5 Cu at 2.58, 2 Cu at 2.59, 5 Cu at 2.60", "off_its_site_Å": 0.02, "Bader_charge": 1.16, "moment_μB": 0.0}, "second Ta": {"neighbours_Å": "5 Cu at 2.58, 2 Cu at 2.59, 5 Cu at 2.60", "off_its_site_Å": 0.02, "Bader_charge": 1.16, "moment_μB": 0.0}}}], "greatest_binding_energy_of_these_eV": {"r²SCAN": 0.222, "PBEsol": 0.176, "RPBE": 0.301}, "the_methods'_agreement": {"the_closest_form": "attracts in r²SCAN, PBEsol and RPBE", "each_method's_lowest_form": "attracts in r²SCAN, PBEsol and RPBE", "methods_that_prefer_another_form_than_r²SCAN's_by_over_0.02_eV": "none"}, "pairing_constant": {"about": "The number of pairs over the product of the lone guests' numbers, all three counted per host atom, in a dilute solution at equilibrium. It's summed over the listed forms that bind, each by its number of orientations, and has no vibrational or magnetic entropy, so it's good only to an order of magnitude at best. It's less sure where a lone guest rattles on its site, as F does in Cu, whose 24 orientations could as well count as one. The guests may not move fast enough to reach it.", "log10_at_100_°C": {"r²SCAN": 4.0, "PBEsol": 3.6, "RPBE": 4.9}, "log10_at_400_°C": {"r²SCAN": 2.8, "PBEsol": 2.6, "RPBE": 3.2}}, "atoms_near_r²SCAN's_lowest_pair_Å": "Ta 0.00 0.00 0.00; Ta 1.89 -1.89 0.00; Cu -1.81 1.81 0.00; Cu 3.70 -3.70 0.00; Cu -1.80 -0.04 1.85; Cu 0.04 1.80 1.85; Cu 1.85 -3.70 1.85; Cu -1.80 -0.04 -1.85; Cu 0.04 1.80 -1.85; Cu 1.85 -3.70 -1.85; Cu 3.70 -1.85 1.85; Cu 3.70 -1.85 -1.85; Cu 1.89 1.78 0.00; Cu 3.67 -0.01 0.00; Cu 0.01 -3.67 0.00; Cu -1.78 -1.89 0.00; Cu 1.89 -0.01 1.86; Cu 1.89 -0.01 -1.86; Cu 0.01 -1.89 1.86; Cu 0.01 -1.89 -1.86", "doubts": ["Some of these results are doubtful; see the notes after them."], "notes_on_the_results": {"doubts": ["r²SCAN's binding energy is still +0.19 eV in the farthest form, so further shells, and the guests' periodic images, may matter too."]}, "run_times": ["a reference's energy against its size, by r²SCAN in VASP (1 atoms): 138 s on 32 vCPUs (AMD EPYC).", "a reference's energy against its size, by PBEsol in VASP (1 atoms): 50 s on 32 vCPUs (AMD EPYC).", "a reference's energy against its size, by RPBE in VASP (1 atoms): 55 s on 32 vCPUs (AMD EPYC).", "a relaxation by r²SCAN at the quick settings, in VASP, 5 runs (108 atoms): 539 to 4,683 s each on 32 vCPUs (AMD EPYC, Intel Xeon).", "the strained host, for its stiffness, by r²SCAN in VASP, 6 runs (1 atoms): 391 to 592 s each on 32 vCPUs (AMD EPYC).", "tests of the perfect cell for a distortion and a moment, by r²SCAN in VASP (108 atoms): 4,659 s on 32 vCPUs (AMD EPYC).", "a single point by r²SCAN at the final settings, and on a denser mesh with its density held, in VASP, 5 runs (108 atoms): 1,331 to 17,425 s each on 32 vCPUs (AMD EPYC, Intel Xeon).", "a search with the learned potential PET-MAD, 2 runs: 27 to 49 s each on 8 vCPUs (AMD EPYC, Intel Xeon).", "a single point by PBEsol at the final settings, in VASP, 5 runs (108 atoms): 366 to 2,168 s each on 32 vCPUs (AMD EPYC).", "a single point by RPBE at the final settings, in VASP, 5 runs (108 atoms): 449 to 2,426 s each on 32 vCPUs (AMD EPYC)."]}